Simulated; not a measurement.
{"formula": "MgZrCuAg", "space_group": "F-43m", "property": "optical response and colour of a metal", "method": {"name": "r²SCAN", "program": "dft", "known_error": "In our tests on 21 metals, its reflectance near 633 nm missed the measured one by 4 percentage points in the median, but by 19 to 28 in copper, TiN and AuAl₂, and in an earlier test by 38 in VN."}, "notes": ["The spectrum is that of independent particles, without local fields or spin–orbit coupling. The free electrons' damping isn't calculated, but taken as 0.1 eV. The transitions between bands are smeared by 0.1 eV, and their lifetimes, which would smooth peaks and dips, are left out.", "A reflectance is a flat surface's at normal incidence, and the colour is that of its mirror reflection in daylight. They and ε are means over polarisations. The film is free-standing and has that mean ε, and the sunlight is AM1.5G. The sphere is far smaller than the wavelength, and a value for a range is a mean over photon energy. The dip is the lowest clear local minimum from 390 to 750 nm, and its place is only rough.", "r²SCAN puts the filled d bands of Cu and Ag too high, so any transitions from them begin too low, in a true metal by some tenths of an eV.", "The lowest plasmon is taken as the first energy at which ε₁ rises through zero with an ε₂ under 2, or under 5 if that zero is sharp. The strongest peak of energy loss can lie far higher. Over 8 eV ε₁ often grazes zero, so the plasmon can be many eV wide, and another zero could have counted. Its energy hasn't been tested against measurement."], "values": {"unscreened_plasma_energy_of_free_electrons_eV": 4.24, "lowest_plasmon_eV": 12.81, "interband_onset_eV": null, "reflectance_percent": {"450 nm": 44, "550 nm": 51, "633 nm": 46, "650 nm": 46}, "permittivity_at_633_nm": {"ε1": 0.59, "ε2": 13}, "dip_in_reflectance": {"wavelength_nm": 650, "reflectance_percent": 46}, "interband_ε2": {"0.5 eV": 49, "0.75 eV": 40, "1 eV": 31, "1.25 eV": 25, "1.5 eV": 18, "2 eV": 14, "3 eV": 7.6, "5 eV": 9.6}, "colour_CIELAB": {"L*": 76, "a*": -3, "b*": 6, "C*": 7}, "sunlight_absorbed_by_an_opaque_piece_percent": 44, "daylight_through_a_10_nm_film_percent": 32, "absorption_of_a_small_sphere_in_water_um2_per_um3": {"400 to 700 nm": 23, "700 to 1350 nm": 6.9}, "mean_interband_ε2_from_800_to_2500_nm": 32}, "structure": {"cell": {"a": 6.548}, "sites": [["Mg", "4a", 0, 0, 0], ["Zr", "4b", 0.5, 0.5, 0.5], ["Cu", "4c", 0.25, 0.25, 0.25], ["Ag", "4d", 0.75, 0.75, 0.75]], "relaxed_in": "r²SCAN", "starting_structure": "a calculated one from the Alexandria database"}, "ground_state": {"method": "r²SCAN", "program": "dft", "energy_above_hull_meV_per_atom": 62, "magnetic_order": "none"}, "notes_on_the_results": {"notes": ["The mean ε₁ first rises through zero at 1.92 eV, but with an ε₂ of 13 that is too damped to count as a plasmon. The lowest zero that is sharp, or has little loss, is the plasmon at 12.81 eV.", "Up to 8 eV, the mean ε₂ of the transitions between bands has local peaks of 49 at 0.5 eV and 13 at 4.5 eV. It is already over 1 at 0.3 eV, the lowest energy that is looked at, so no onset is given. A clear window, in which it stays under 1 just above the plasmon, is looked for only where the plasmon lies under 5 eV.", "Between 0.5 and 5 eV, a small sphere of it in water absorbs with its most prominent peak at 3.52 eV, where its cross-section for each volume is 36 μm² per μm³ and ε is 1.2 + 7.2i. By 5 eV that cross-section has risen further, to 54. The sphere's plasmon needs ε₁ near −3.5 and a small ε₂."]}, "run_times": {"this_property": ["r²SCAN single point with independent-particle optics (4 atoms, 1,024 k-points, 58 bands, k·p interpolation between the k-points): 20 s on 4 vCPUs (AMD EPYC)."]}}